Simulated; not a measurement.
{"material": "amorphous SiO₂/largely crystalline HfO₂ with an oxide layer of 50% Ca and 50% La", "family": "dipole layers between amorphous silica and largely crystalline hafnia", "design": {"dopant": "Ca", "codopant": "La", "share": 50}, "added_cations_1e14_per_cm2": {"Ca": 3.63, "La": 3.63}, "method": "Learned potentials made this structure. NEP89 quenched the two films, and PET-MAD relaxed them, and then, with every mass set to 25 u, melted the middle of the stack at 5000 K, held it at 3200 K for 4.5 ps, cooled it to 1400 K in 9 ps and then to 100 K, and relaxed it. r²SCAN at 500 eV (PAW, Γ point, dipole correction) then relaxed it for up to 12 steps, towards 0.12 eV/Å. Atoms tagged 0 stayed where the potentials put them, and those tagged 2 moved as one body. The undoped stacks' and crystalline oxides' values were calculated beforehand in the DFT code, with the same PAW files. A threshold shift is the vacuum step of a blank, which is the same stack with a layer of HfO₂, less this stack's.", "check_against_measurements": "This method missed its check: for six elements, differences between mean shifts were 0.32 V off, where 0.25 was allowed and predicting no change gives 0.44. That supports a large change's direction, and not its size. The other quantities are unchecked. No measured shift was compared for Ca.", "limits": "There is no silicon channel, gate metal or fixed charge, and the layer was put at the interface by hand. The potentials have no explicit long-range electrostatics. PET-MAD's energies favour large dipoles more than r²SCAN's do, so it probably exaggerates differences between layers. The slab's free faces can set its gap. The melt's height is fixed by an assumed volume for each oxide, which the added thickness mostly repeats.", "note": "This is one small glass. Its step scatters from glass to glass by 0.6 to 1.2 V, depending on the layer, so only the mean of many is a prediction. A state's shares are as the DFT code divides it among the atoms, and another division would give other shares.", "zero_of_the_shifts": "The blank only adds HfO₂ to HfO₂, which should shift nothing, yet its vacuum step lies 0.26 ± 0.05 V from that of the stack with no layer, for an unknown cause. So the zero of these shifts is unsure by about that much, and those from the blank were mostly more negative than the measured ones.", "threshold_shift_of_all_cells_V": {"mean": -0.722, "standard_error": 0.076, "cells": 127, "mean_from_the_stack_with_no_layer": -0.454}, "r2SCAN": {"vacuum_step_hafnia_less_silica_eV": 0.924, "slab_gap_eV": 3.435, "highest_filled_state_shares": {"Si": 0.0, "O": 0.96, "Hf": 0.04, "Ca": 0.0, "La": 0.0}, "lowest_empty_state_shares": {"Si": 0.22, "O": 0.71, "Hf": 0.0, "Ca": 0.04, "La": 0.03}, "threshold_shift_V": -3.066, "largest_force_left_eV_per_angstrom": 0.104, "dopants": {"Ca": {"effective_coordination_number": 4.94, "oxygen_bond_angstrom": 2.394, "share_of_its_oxygens_on_Si": 0.79, "share_of_its_oxygens_on_Hf": 0.32}, "La": {"effective_coordination_number": 5.62, "oxygen_bond_angstrom": 2.426, "share_of_its_oxygens_on_Si": 0.71, "share_of_its_oxygens_on_Hf": 0.38}}, "Si_O_Si_bridges": 38, "oxygens_on_one_Si": 20, "O_O_bonds": 0}, "structure_from_the_learned_potentials": {"cell_angstrom": [10.5, 10.5, 29.0], "elements": "Si Si O O O Si O Si Si O O Si O O Si O O O O O O Si O O Si Si Si Si O O O Si O O O O Si O Si O O O O O Si O O O Si O O Si O Si O O Si O O O Si O Si O O O O O Si O Si O Hf O Hf O O O O O O O O O Hf Hf Hf Hf O O O O O O O Hf Hf Hf O O O O O Hf Hf O O O O Hf O Hf O O O Hf O Hf Hf O Hf O O Hf O O O O Hf Hf Hf O Hf O O O O O Hf O Hf O O O O O O Ca O Ca La La La O Ca O O O Ca O O La", "tags": "110100111011100001001011010000100110001000000011011111000101111100111011111111111121212121222112112221222221222212122122121212212121112121111222111111111111111111", "positions_angstrom": [[0.839, 4.082, 15.261], [5.672, 7.534, 9.433], [6.332, 1.3, 5.14], [4.544, 1.305, 12.053], [5.314, 8.679, 8.347], [4.929, 1.329, 5.994], [8.9, 3.457, 11.828], [8.297, 0.063, 12.843], [10.338, 4.069, 12.267], [9.841, 3.925, 6.867], [6.522, 2.343, 10.571], [9.127, 6.685, 12.473], [2.922, 2.322, 10.101], [1.359, 10.039, 5.386], [8.41, 9.022, 7.334], [3.289, 8.158, 5.567], [5.456, 6.79, 6.363], [5.942, 3.54, 12.775], [3.045, 9.826, 7.579], [9.927, 9.384, 6.905], [4.479, 6.511, 9.95], [8.284, 3.799, 7.329], [2.018, 0.54, 11.882], [7.778, 9.403, 13.744], [10.483, 0.13, 6.032], [4.201, 8.049, 16.462], [7.74, 1.018, 5.914], [6.879, 6.454, 7.058], [4.402, 2.863, 6.074], [0.426, 1.409, 6.902], [9.011, 7.7, 11.151], [3.821, 6.833, 6.346], [3.861, 0.31, 5.303], [7.256, 1.348, 12.878], [7.931, 1.751, 15.551], [8.003, 7.577, 6.729], [0.567, 2.962, 7.293], [3.082, 6.84, 7.824], [1.0, 0.064, 13.193], [7.867, 2.301, 6.901], [8.279, 9.181, 8.926], [9.19, 0.723, 5.16], [6.716, 6.516, 8.677], [3.444, 5.372, 5.719], [4.472, 10.071, 8.353], [1.948, 3.514, 6.719], [7.735, 5.854, 12.603], [4.001, 10.454, 9.883], [2.856, 9.693, 5.949], [4.306, 6.82, 15.484], [1.47, 5.545, 15.09], [3.361, 5.744, 8.994], [6.497, 8.17, 10.649], [6.485, 1.72, 16.268], [8.104, 3.951, 8.92], [0.556, 2.949, 8.911], [3.469, 4.04, 6.669], [0.146, 3.642, 13.792], [7.447, 10.14, 6.696], [9.969, 3.691, 16.097], [5.992, 2.07, 12.083], [5.579, 8.91, 16.463], [1.72, 3.405, 10.017], [10.337, 5.663, 12.012], [3.98, 4.497, 8.174], [5.157, 0.792, 7.527], [2.183, 4.986, 9.8], [8.176, 10.239, 11.18], [3.327, 0.985, 11.015], [7.414, 4.981, 6.633], [8.033, 8.785, 10.501], [9.88, 0.543, 12.889], [7.5, 6.722, 19.658], [0.784, 7.746, 18.201], [7.65, 1.627, 19.635], [5.828, 5.446, 19.99], [0.78, 10.278, 18.062], [5.975, 3.347, 16.419], [9.424, 7.95, 20.148], [2.368, 5.33, 19.979], [9.276, 6.45, 16.551], [9.436, 2.508, 20.279], [2.364, 9.612, 23.852], [5.943, 0.246, 20.013], [2.362, 2.928, 22.326], [2.288, 3.795, 18.514], [5.862, 8.177, 22.332], [9.604, 8.994, 18.274], [4.112, 6.774, 21.846], [7.836, 3.191, 18.343], [9.364, 9.608, 23.856], [7.612, 9.296, 22.039], [2.362, 1.552, 23.798], [9.128, 0.237, 19.215], [2.358, 2.673, 20.214], [4.114, 0.263, 23.423], [2.367, 9.145, 18.629], [9.149, 4.806, 17.637], [2.363, 6.802, 23.801], [0.612, 9.296, 22.036], [0.615, 6.775, 21.845], [5.797, 8.007, 20.118], [0.612, 4.046, 22.033], [5.862, 2.929, 22.326], [7.614, 0.262, 23.424], [2.36, 4.361, 23.853], [7.611, 6.776, 21.845], [4.032, 5.024, 18.03], [4.111, 1.525, 21.842], [7.613, 5.512, 23.425], [0.615, 1.524, 21.84], [9.363, 2.928, 22.326], [9.191, 5.525, 19.607], [5.864, 4.357, 23.855], [5.807, 2.759, 20.078], [4.112, 5.512, 23.427], [7.614, 1.524, 21.842], [5.879, 9.426, 18.512], [0.613, 5.512, 23.424], [9.363, 6.799, 23.799], [0.536, 1.258, 19.684], [4.113, 4.046, 22.038], [0.916, 2.31, 18.084], [9.363, 8.178, 22.33], [2.323, 0.135, 20.044], [4.116, 9.298, 22.035], [9.363, 1.548, 23.795], [6.689, 0.852, 17.698], [2.364, 8.178, 22.329], [4.095, 1.287, 19.76], [0.614, 0.263, 23.422], [0.665, 5.01, 18.173], [4.077, 6.42, 19.738], [4.029, 10.346, 18.252], [5.862, 9.606, 23.86], [5.24, 1.121, 15.427], [9.363, 4.359, 23.853], [4.103, 7.752, 18.139], [5.9, 4.034, 18.404], [7.617, 8.328, 18.247], [0.578, 6.4, 19.728], [5.864, 1.546, 23.793], [7.613, 4.046, 22.036], [5.86, 6.797, 23.801], [0.988, 3.339, 11.417], [9.444, 7.292, 13.897], [2.422, 7.869, 20.203], [10.023, 1.201, 16.236], [1.146, 8.998, 13.371], [8.69, 1.963, 10.155], [0.782, 7.733, 15.277], [3.166, 1.009, 16.117], [7.68, 7.885, 15.502], [1.324, 0.825, 14.599], [3.974, 4.714, 15.642], [2.812, 8.94, 16.376], [7.15, 5.631, 17.896], [9.434, 9.282, 16.302], [7.944, 3.412, 14.086], [3.919, 2.471, 18.118], [2.148, 3.276, 15.88], [6.885, 4.687, 10.844]]}, "structure_after_r2SCAN": {"cell_angstrom": [10.5, 10.5, 29.0], "elements": "Si Si O O O Si O Si Si O O Si O O Si O O O O O O Si O O Si Si Si Si O O O Si O O O O Si O Si O O O O O Si O O O Si O O Si O Si O O Si O O O Si O Si O O O O O Si O Si O Hf O Hf O O O O O O O O O Hf Hf Hf Hf O O O O O O O Hf Hf Hf O O O O O Hf Hf O O O O Hf O Hf O O O Hf O Hf Hf O Hf O O Hf O O O O Hf Hf Hf O Hf O O O O O Hf O Hf O O O O O O Ca O Ca La La La O Ca O O O Ca O O La", "tags": "110100111011100001001011010000100110001000000011011111000101111100111011111111111121212121222112112221222221222212122122121212212121112121111222111111111111111111", "positions_angstrom": [[0.928, 4.408, 15.128], [5.679, 7.546, 9.439], [6.332, 1.3, 5.14], [4.551, 1.427, 12.014], [5.314, 8.679, 8.347], [4.929, 1.329, 5.994], [8.923, 3.59, 11.781], [8.312, 0.222, 12.756], [10.364, 4.204, 12.188], [9.841, 3.925, 6.867], [6.491, 2.485, 10.542], [9.182, 6.796, 12.456], [2.968, 2.401, 10.021], [1.359, 10.039, 5.386], [8.41, 9.022, 7.334], [3.289, 8.158, 5.567], [5.456, 6.79, 6.363], [5.927, 3.692, 12.726], [3.045, 9.826, 7.579], [9.927, 9.384, 6.905], [4.491, 6.516, 9.942], [8.284, 3.799, 7.329], [2.022, 0.659, 11.757], [7.82, 9.517, 13.604], [10.483, 0.13, 6.032], [4.333, 8.423, 16.275], [7.74, 1.018, 5.914], [6.879, 6.454, 7.058], [4.402, 2.863, 6.074], [0.426, 1.409, 6.902], [9.028, 7.831, 11.162], [3.821, 6.833, 6.346], [3.861, 0.31, 5.303], [7.279, 1.497, 12.794], [8.032, 2.065, 15.376], [8.003, 7.577, 6.729], [0.567, 2.962, 7.293], [3.082, 6.84, 7.824], [0.999, 0.26, 13.078], [7.867, 2.301, 6.901], [8.279, 9.181, 8.926], [9.19, 0.723, 5.16], [6.716, 6.516, 8.677], [3.444, 5.372, 5.719], [4.472, 10.071, 8.353], [1.948, 3.514, 6.719], [7.8, 5.94, 12.604], [4.036, 10.504, 9.866], [2.856, 9.693, 5.949], [4.512, 7.176, 15.324], [1.591, 5.852, 14.92], [3.37, 5.753, 8.993], [6.498, 8.191, 10.649], [6.578, 2.094, 16.085], [8.104, 3.951, 8.92], [0.556, 2.949, 8.911], [3.469, 4.04, 6.669], [0.214, 3.88, 13.714], [7.447, 10.14, 6.696], [10.056, 4.093, 15.977], [5.988, 2.21, 12.066], [5.695, 9.307, 16.291], [1.728, 3.436, 9.99], [10.357, 5.788, 11.874], [3.98, 4.497, 8.174], [5.157, 0.792, 7.527], [2.161, 5.022, 9.758], [8.109, 10.353, 11.1], [3.364, 1.077, 10.958], [7.414, 4.981, 6.633], [8.013, 8.863, 10.509], [9.887, 0.722, 12.702], [7.61, 7.127, 19.47], [0.91, 8.166, 18.003], [7.756, 2.038, 19.451], [5.948, 5.844, 19.778], [0.896, 10.691, 17.842], [6.142, 3.746, 16.182], [9.543, 8.366, 19.94], [2.493, 5.731, 19.798], [9.428, 6.879, 16.534], [9.545, 2.918, 20.07], [2.474, 10.025, 23.647], [6.056, 0.649, 19.837], [2.472, 3.341, 22.121], [2.403, 4.198, 18.34], [5.972, 8.59, 22.127], [9.713, 9.4, 18.09], [4.222, 7.187, 21.641], [7.932, 3.605, 18.164], [9.474, 10.021, 23.652], [7.722, 9.709, 21.834], [2.472, 1.965, 23.594], [9.229, 0.667, 18.971], [2.477, 3.072, 20.012], [4.224, 0.676, 23.219], [2.478, 9.552, 18.44], [9.274, 5.179, 17.539], [2.473, 7.215, 23.596], [0.722, 9.708, 21.831], [0.725, 7.188, 21.64], [5.896, 8.404, 19.916], [0.722, 4.458, 21.828], [5.972, 3.342, 22.121], [7.724, 0.674, 23.22], [2.47, 4.774, 23.648], [7.721, 7.189, 21.641], [4.141, 5.417, 17.825], [4.221, 1.938, 21.637], [7.723, 5.925, 23.22], [0.725, 1.937, 21.636], [9.473, 3.341, 22.121], [9.306, 5.934, 19.468], [5.974, 4.77, 23.65], [5.899, 3.169, 19.856], [4.222, 5.925, 23.222], [7.724, 1.937, 21.637], [5.988, 9.835, 18.344], [0.723, 5.924, 23.219], [9.473, 7.212, 23.594], [0.641, 1.669, 19.486], [4.223, 4.459, 21.833], [0.999, 2.739, 17.905], [9.473, 8.591, 22.125], [2.428, 0.536, 19.838], [4.226, 9.711, 21.83], [9.473, 1.961, 23.59], [6.758, 1.274, 17.525], [2.474, 8.591, 22.124], [4.208, 1.696, 19.558], [0.724, 0.676, 23.217], [0.792, 5.427, 18.008], [4.191, 6.818, 19.549], [4.144, 10.74, 18.063], [5.972, 10.019, 23.655], [5.331, 1.523, 15.224], [9.473, 4.772, 23.648], [4.197, 8.14, 17.94], [6.011, 4.446, 18.194], [7.72, 8.74, 18.066], [0.71, 6.82, 19.544], [5.974, 1.959, 23.588], [7.723, 4.459, 21.831], [5.97, 7.21, 23.596], [1.007, 3.4, 11.388], [9.512, 7.373, 13.878], [2.531, 8.269, 20.0], [10.119, 1.544, 16.091], [1.112, 9.199, 13.264], [8.664, 2.025, 10.211], [0.849, 8.026, 15.237], [3.254, 1.359, 15.927], [7.745, 8.146, 15.48], [1.346, 1.086, 14.428], [4.031, 5.084, 15.446], [2.94, 9.3, 16.147], [7.266, 6.044, 17.687], [9.513, 9.651, 16.124], [7.94, 3.802, 14.056], [4.013, 2.86, 17.893], [2.237, 3.588, 15.699], [6.921, 4.797, 10.838]]}, "run_times": ["melt and quench of 2 cells with the learned potential PET-MAD, 64 runs (162 atoms): 2,109 to 5,651 s each on 4 vCPUs (AMD EPYC, Intel Xeon).", "r²SCAN relaxation, 128 runs (162 atoms): 99 to 1,797 s each on 16 vCPUs (AMD EPYC, Intel Xeon).", "HSE06 single point, 4 runs (162 atoms): 420 to 709 s each on 16 vCPUs (AMD EPYC)."]}